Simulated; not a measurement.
{"series": "Responses to fields and strains: Hf0.5Zr0.5O2 with n Y on cation sites and n F on anion sites, in a cell of 32 formula units, stress-free", "what_changes": "the number n", "about": "These values are gathered from the members' own records, and the series may have further members that aren't given here. A pair of members is compared in the methods that have both. The methods disagree on it if two put it in opposite orders, each by more than any stated margin, and it's otherwise too close to tell if one is within that margin. Signs are counted likewise. A percentage is null where the mean size is within the margin. Agreement between methods doesn't show that they're right.", "quantities": [{"quantity": "the polar phase's mean static permittivity", "methods_and_checks": ["DFT, for one domain at 0 K, from structures that the learned potential PET-MAD proposed. Each functional has its own relaxations. Against measurements, the static permittivity of stress-free cells in r²SCAN+rVV10 had errors of −31 to +145% (8 values) in HfO2 and its alloys and −11 to +27% (6 values) in ZrO2 and its alloys."], "members": [{"member": "n = 0 (Hf16Zr16O64)", "r²SCAN+rVV10": 22.9, "r²SCAN": 23.6, "PBEsol": 24.2, "LDA": 22.7, "HSE06": 22.7}, {"member": "n = 1 (Zr16Hf15YO63F)", "r²SCAN+rVV10": 22.8, "r²SCAN": 23.5, "PBEsol": 24.1, "LDA": 22.6, "HSE06": 22.6}, {"member": "n = 2 (Hf15Zr15Y2O62F2)", "r²SCAN+rVV10": 22.4, "r²SCAN": 23.1, "PBEsol": 23.7, "LDA": 22.2, "HSE06": 22.3}, {"member": "n = 4 (Hf14Zr14Y4O60F4)", "r²SCAN+rVV10": 21.8, "r²SCAN": 22.5, "PBEsol": 23.1, "LDA": 21.7, "HSE06": 21.8}], "agreement": {"margin": 0.2, "all methods": {"on_each_member's_sign": {"agree": 4, "disagree": 0}, "on_each_pair's_order": {"agree": 5, "disagree": 0, "too_close_to_tell": 1}}, "r²SCAN against r²SCAN+rVV10": {"on_each_member's_sign": {"agree": 4, "disagree": 0}, "on_each_pair's_order": {"agree": 5, "disagree": 0, "too_close_to_tell": 1}, "mean_difference": 0.7, "mean_absolute_difference_as_percent_of_the_mean_size": 3.1, "mean_absolute_difference_in_changes_between_members_as_percent_of_their_mean_size": 0.0}, "PBEsol against r²SCAN+rVV10": {"on_each_member's_sign": {"agree": 4, "disagree": 0}, "on_each_pair's_order": {"agree": 5, "disagree": 0, "too_close_to_tell": 1}, "mean_difference": 1.3, "mean_absolute_difference_as_percent_of_the_mean_size": 5.8, "mean_absolute_difference_in_changes_between_members_as_percent_of_their_mean_size": 0.0}, "LDA against r²SCAN+rVV10": {"on_each_member's_sign": {"agree": 4, "disagree": 0}, "on_each_pair's_order": {"agree": 5, "disagree": 0, "too_close_to_tell": 1}, "mean_difference": -0.175, "mean_absolute_difference_as_percent_of_the_mean_size": 0.8, "mean_absolute_difference_in_changes_between_members_as_percent_of_their_mean_size": 8.1}, "HSE06 against r²SCAN+rVV10": {"on_each_member's_sign": {"agree": 4, "disagree": 0}, "on_each_pair's_order": {"agree": 5, "disagree": 0, "too_close_to_tell": 1}, "mean_difference": -0.125, "mean_absolute_difference_as_percent_of_the_mean_size": 0.6, "mean_absolute_difference_in_changes_between_members_as_percent_of_their_mean_size": 18.9}}}, {"quantity": "the polar phase's e33, in C/m²", "methods_and_checks": ["DFT, for one domain at 0 K, from structures that the learned potential PET-MAD proposed. Each functional has its own relaxations. Signs are for an axis along the polarisation, as counted from the fluorite structure. This quantity wasn't checked against measurements in HfO2 or ZrO2."], "members": [{"member": "n = 0 (Hf16Zr16O64)", "r²SCAN+rVV10": -1.52, "r²SCAN": -1.37, "PBEsol": -1.44, "LDA": -1.61, "HSE06": -1.35}, {"member": "n = 1 (Zr16Hf15YO63F)", "r²SCAN+rVV10": -1.5, "r²SCAN": -1.35, "PBEsol": -1.4, "LDA": -1.58, "HSE06": -1.31}, {"member": "n = 2 (Hf15Zr15Y2O62F2)", "r²SCAN+rVV10": -1.45, "r²SCAN": -1.3, "PBEsol": -1.36, "LDA": -1.53, "HSE06": -1.27}, {"member": "n = 4 (Hf14Zr14Y4O60F4)", "r²SCAN+rVV10": -1.35, "r²SCAN": -1.21, "PBEsol": -1.24, "LDA": -1.41, "HSE06": -1.18}], "agreement": {"margin": 0.015, "all methods": {"on_each_member's_sign": {"agree": 4, "disagree": 0}, "on_each_pair's_order": {"agree": 6, "disagree": 0}}, "r²SCAN against r²SCAN+rVV10": {"on_each_member's_sign": {"agree": 4, "disagree": 0}, "on_each_pair's_order": {"agree": 6, "disagree": 0}, "mean_difference": 0.147, "mean_absolute_difference_as_percent_of_the_mean_size": 10.1, "mean_absolute_difference_in_changes_between_members_as_percent_of_their_mean_size": 5.4}, "PBEsol against r²SCAN+rVV10": {"on_each_member's_sign": {"agree": 4, "disagree": 0}, "on_each_pair's_order": {"agree": 6, "disagree": 0}, "mean_difference": 0.095, "mean_absolute_difference_as_percent_of_the_mean_size": 6.5, "mean_absolute_difference_in_changes_between_members_as_percent_of_their_mean_size": 17.9}, "LDA against r²SCAN+rVV10": {"on_each_member's_sign": {"agree": 4, "disagree": 0}, "on_each_pair's_order": {"agree": 6, "disagree": 0}, "mean_difference": -0.0775, "mean_absolute_difference_as_percent_of_the_mean_size": 5.3, "mean_absolute_difference_in_changes_between_members_as_percent_of_their_mean_size": 16.1}, "HSE06 against r²SCAN+rVV10": {"on_each_member's_sign": {"agree": 4, "disagree": 0}, "on_each_pair's_order": {"agree": 6, "disagree": 0}, "mean_difference": 0.177, "mean_absolute_difference_as_percent_of_the_mean_size": 12.2, "mean_absolute_difference_in_changes_between_members_as_percent_of_their_mean_size": 12.5}}}, {"quantity": "the polar phase's d33 with its plane clamped, in pm/V", "methods_and_checks": ["DFT, for one domain at 0 K, from structures that the learned potential PET-MAD proposed. Each functional has its own relaxations. Signs are for an axis along the polarisation, as counted from the fluorite structure. This quantity wasn't checked against measurements in HfO2 or ZrO2."], "members": [{"member": "n = 0 (Hf16Zr16O64)", "r²SCAN+rVV10": -3.88, "r²SCAN": -3.48, "PBEsol": -3.82, "LDA": -4.16, "HSE06": -3.32}, {"member": "n = 1 (Zr16Hf15YO63F)", "r²SCAN+rVV10": -3.9, "r²SCAN": -3.47, "PBEsol": -3.79, "LDA": -4.13, "HSE06": -3.28}, {"member": "n = 2 (Hf15Zr15Y2O62F2)", "r²SCAN+rVV10": -3.86, "r²SCAN": -3.42, "PBEsol": -3.72, "LDA": -4.07, "HSE06": -3.23}, {"member": "n = 4 (Hf14Zr14Y4O60F4)", "r²SCAN+rVV10": -3.67, "r²SCAN": -3.28, "PBEsol": -3.47, "LDA": -3.79, "HSE06": -3.1}], "agreement": {"margin": 0.05, "all methods": {"on_each_member's_sign": {"agree": 4, "disagree": 0}, "on_each_pair's_order": {"agree": 3, "disagree": 0, "too_close_to_tell": 3}}, "r²SCAN against r²SCAN+rVV10": {"on_each_member's_sign": {"agree": 4, "disagree": 0}, "on_each_pair's_order": {"agree": 3, "disagree": 0, "too_close_to_tell": 3}, "mean_difference": 0.415, "mean_absolute_difference_as_percent_of_the_mean_size": 10.8, "mean_absolute_difference_in_changes_between_members_as_percent_of_their_mean_size": 25.4}, "PBEsol against r²SCAN+rVV10": {"on_each_member's_sign": {"agree": 4, "disagree": 0}, "on_each_pair's_order": {"agree": 3, "disagree": 0, "too_close_to_tell": 3}, "mean_difference": 0.127, "mean_absolute_difference_as_percent_of_the_mean_size": 3.3, "mean_absolute_difference_in_changes_between_members_as_percent_of_their_mean_size": 63.4}, "LDA against r²SCAN+rVV10": {"on_each_member's_sign": {"agree": 4, "disagree": 0}, "on_each_pair's_order": {"agree": 3, "disagree": 0, "too_close_to_tell": 3}, "mean_difference": -0.21, "mean_absolute_difference_as_percent_of_the_mean_size": 5.5, "mean_absolute_difference_in_changes_between_members_as_percent_of_their_mean_size": 70.4}, "HSE06 against r²SCAN+rVV10": {"on_each_member's_sign": {"agree": 4, "disagree": 0}, "on_each_pair's_order": {"agree": 3, "disagree": 0, "too_close_to_tell": 3}, "mean_difference": 0.595, "mean_absolute_difference_as_percent_of_the_mean_size": 15.5, "mean_absolute_difference_in_changes_between_members_as_percent_of_their_mean_size": 36.6}}}, {"quantity": "the tetragonal phase's mean static permittivity", "methods_and_checks": ["DFT, for one domain at 0 K, from structures that the learned potential PET-MAD proposed. Each functional has its own relaxations. Against measurements, the static permittivity of stress-free cells in r²SCAN+rVV10 had errors of −31 to +145% (8 values) in HfO2 and its alloys and −11 to +27% (6 values) in ZrO2 and its alloys."], "members": [{"member": "n = 0 (Hf16Zr16O64)", "r²SCAN+rVV10": 60.2, "r²SCAN": 77.3, "PBEsol": 63.4, "LDA": 46.2, "HSE06": 62.9}, {"member": "n = 1 (Zr16Hf15YO63F)", "r²SCAN+rVV10": 62.9, "r²SCAN": 87.8, "PBEsol": 66.4, "LDA": 45.9, "HSE06": 71.7}, {"member": "n = 2 (Hf15Zr15Y2O62F2)", "note": "In r²SCAN and HSE06 the tetragonal cell has distorted with the cell's own period, and only 53 to 57% of the Hf and Zr that could have eight bonds keep them. That can halve its permittivity. The other methods are in a less distorted form. The tetragonal phase's atoms moved further after its cell was relaxed, which leaves a stress of 1.0 GPa in r²SCAN.", "r²SCAN+rVV10": 47.7, "r²SCAN": 40.0, "PBEsol": 50.5, "LDA": 41.7, "HSE06": 37.3}, {"member": "n = 4 (Hf14Zr14Y4O60F4)", "note": "In r²SCAN+rVV10, r²SCAN, PBEsol and HSE06 the tetragonal cell has distorted with the cell's own period, and only 29 to 75% of the Hf and Zr that could have eight bonds keep them. That can halve its permittivity. In r²SCAN+rVV10 the tetragonal cell would deform if it were wholly free, so its permittivity is only that of a held cell. The other methods weren't tested for that. The tetragonal phase's ions don't respond linearly to fields of ±1 MV/cm in r²SCAN+rVV10, so its linear values may hold only for much smaller ones. The tetragonal phase's atoms moved further after its cell was relaxed, which leaves a stress of 2.3 GPa in PBEsol.", "PBEsol": 31.2, "LDA": 40.7, "HSE06": 27.3}]}, {"quantity": "the monoclinic phase's mean static permittivity", "methods_and_checks": ["DFT, for one domain at 0 K, from structures that the learned potential PET-MAD proposed. Each functional has its own relaxations. Against measurements, the static permittivity of stress-free cells in r²SCAN+rVV10 had errors of −31 to +145% (8 values) in HfO2 and its alloys and −11 to +27% (6 values) in ZrO2 and its alloys."], "members": [{"member": "n = 0 (Hf16Zr16O64)", "r²SCAN+rVV10": 18.5, "r²SCAN": 18.8, "PBEsol": 19.4, "LDA": 18.5, "HSE06": 18.1}, {"member": "n = 1 (Zr16Hf15YO63F)", "r²SCAN+rVV10": 18.3, "r²SCAN": 18.7, "PBEsol": 19.2, "LDA": 18.3, "HSE06": 18.0}, {"member": "n = 2 (Hf15Zr15Y2O62F2)", "r²SCAN+rVV10": 18.1, "r²SCAN": 18.5, "PBEsol": 19.0, "LDA": 18.0, "HSE06": 17.8}, {"member": "n = 4 (Hf14Zr14Y4O60F4)", "r²SCAN+rVV10": 17.5, "r²SCAN": 17.9, "PBEsol": 18.4, "LDA": 17.4, "HSE06": 17.4}], "agreement": {"margin": 0.2, "all methods": {"on_each_member's_sign": {"agree": 4, "disagree": 0}, "on_each_pair's_order": {"agree": 4, "disagree": 0, "too_close_to_tell": 2}}, "r²SCAN against r²SCAN+rVV10": {"on_each_member's_sign": {"agree": 4, "disagree": 0}, "on_each_pair's_order": {"agree": 4, "disagree": 0, "too_close_to_tell": 2}, "mean_difference": 0.375, "mean_absolute_difference_as_percent_of_the_mean_size": 2.1, "mean_absolute_difference_in_changes_between_members_as_percent_of_their_mean_size": 9.4}, "PBEsol against r²SCAN+rVV10": {"on_each_member's_sign": {"agree": 4, "disagree": 0}, "on_each_pair's_order": {"agree": 4, "disagree": 0, "too_close_to_tell": 2}, "mean_difference": 0.9, "mean_absolute_difference_as_percent_of_the_mean_size": 5.0, "mean_absolute_difference_in_changes_between_members_as_percent_of_their_mean_size": 0.0}, "LDA against r²SCAN+rVV10": {"on_each_member's_sign": {"agree": 4, "disagree": 0}, "on_each_pair's_order": {"agree": 4, "disagree": 0, "too_close_to_tell": 2}, "mean_difference": -0.05, "mean_absolute_difference_as_percent_of_the_mean_size": 0.3, "mean_absolute_difference_in_changes_between_members_as_percent_of_their_mean_size": 12.5}, "HSE06 against r²SCAN+rVV10": {"on_each_member's_sign": {"agree": 4, "disagree": 0}, "on_each_pair's_order": {"agree": 4, "disagree": 0, "too_close_to_tell": 2}, "mean_difference": -0.275, "mean_absolute_difference_as_percent_of_the_mean_size": 1.5, "mean_absolute_difference_in_changes_between_members_as_percent_of_their_mean_size": 28.1}}}]}